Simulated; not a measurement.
{"formula": "Li2W2O7", "space_group": "P-1", "property": "orbital make-up of the electronic states", "method": {"name": "r²SCAN, with Löwdin's projections of the states", "program": "our DFT code", "known_error": "In our tests on 61 crystals, our DFT code and VASP agreed within 0.05 eV on a centre and 1 point on a share nine times in ten, but another choice of orbitals often changes a share by 10 to 60% of itself, and typically moves a centre by 0.1 eV, or by 0.3 for an early metal's d and 0.7 for a metal's p."}, "notes": ["Our DFT code projects the states on free atoms' orbitals, made orthogonal by Löwdin's method, and our own script averages over energy, so counts and shares are approximate.", "A shell's centre is the mean energy of the middle 80% of its filled states, over all its element's atoms, and its marks are the means around their 10% and 90% points. Its count includes its share of the bonds, so a formally empty shell has one too.", "What a shell has below the lowest energy that is counted, as in the 2s bands of N, O and F, is left out, so its count can be short.", "Energies are from the valence-band top, and states are counted down to −12 eV. A shell may have gaps between its marks, so its centre is a mean and needn't be a level. Weight in a distant band can pull a mark far out, and the centre too.", "The shares of the highest filled and the lowest empty state are means over any states that are degenerate with them. Those within 0.3 eV can differ, since a flatter band nearby can outweigh that state.", "The rest of the states lies in shells that aren't named, such as most elements' outer s, or in no orbital, as between the atoms. Most metals' empty p shells aren't projected on, so their neighbours' counts and shares take in part of that weight.", "These states are calculated without spin–orbit coupling, which would split W 5d.", "The remaining notes are on the crystal's structure and ground state.", "In a wide-gap oxide of Ti, V, Nb, Ta, Mo or W, the gap in r²SCAN is typically 0 to 15% below the measured edge of absorption, by our tests."], "values": {"filled_shells": {"W 5d": {"electrons_per_atom": 3.1, "centre_eV": -3.76, "lower_mark_eV": -5.3, "upper_mark_eV": -2.1}, "O 2p": {"electrons_per_atom": 4.9, "centre_eV": -2.11, "lower_mark_eV": -4.7, "upper_mark_eV": -0.4}}, "shares_within_0.3_eV_of_the_valence_band_top_percent": {"O 2p": 98, "W 5d": 1, "the rest": 1}, "shares_within_0.3_eV_of_the_conduction_band_bottom_percent": {"W 5d": 68, "O 2p": 28, "the rest": 4}, "shares_of_the_highest_filled_state_percent": {"O 2p": 97, "W 5d": 1, "the rest": 1}, "shares_of_the_lowest_empty_state_percent": {"W 5d": 70, "O 2p": 28, "the rest": 3}}, "structure": {"cell": {"a": 5.06, "b": 7.05, "c": 8.33, "alpha": 69.66, "beta": 77.45, "gamma": 84.83}, "sites": [["Li", "2i", 0.1409, 0.5024, 0.2667], ["Li", "2i", 0.3094, 0.2393, 0.9046], ["W", "2i", 0.1873, 0.9508, 0.3354], ["W", "2i", 0.3017, 0.7465, 0.822], ["O", "2i", 0.0497, 0.1065, 0.1323], ["O", "2i", 0.0798, 0.7119, 0.3679], ["O", "2i", 0.1789, 0.5216, 0.8201], ["O", "2i", 0.1801, 0.9144, 0.5749], ["O", "2i", 0.353, 0.2523, 0.2999], ["O", "2i", 0.3554, 0.6868, 0.0362], ["O", "2i", 0.4608, 0.0622, 0.766]], "relaxed_in": "r²SCAN", "starting_structure": "a measured one from the Crystallography Open Database"}, "ground_state": {"method": "r²SCAN", "program": "our DFT code", "energy_above_hull_meV_per_atom": 0, "magnetic_order": "none"}, "run_times": {"this_property": ["Our DFT code, r²SCAN single point with density of states (22 atoms, 80 k-points, 792-point k-mesh for the density of states): 66 s on 16 vCPUs (AMD EPYC)."]}}